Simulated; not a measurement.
{"formula": "Ti2SnO6", "space_group": "P-31m", "property": "self-trapping of a carrier as a small polaron", "of": {"carrier": "electron"}, "method": {"name": "r²SCAN supercell at one k-point, searched from several distortions in PBEsol, with the carrier's self-interaction avoided by taking its energy from an orbital of the distorted, neutral cell and its forces from a run with a twentieth of it, and corrected for the cell's size", "program": "VASP 6.6.1, with our DFT code for the permittivities, and pydefect 0.10.1 for the correction", "known_error": "In 34 cases in oxides and halides, of which only three were free holes, it agreed with measurement on whether a carrier traps itself."}, "notes": ["A starting distortion around a single atom was calculated for Ti and Sn, and for no other element.", "The values leave out spin–orbit coupling.", "The remaining notes are on the crystal's structure and ground state.", "The gap in r²SCAN is typically 20 to 30% too narrow, by our tests."], "caution": "Some of these results are doubtful; see the notes after them.", "values": {"trapping_energy_eV": 0.0}, "structure": {"cell": {"a": 5.012, "c": 4.449}, "sites": [["Ti", "2c", "1/3", "2/3", 0], ["Sn", "1b", 0, 0, 0.5], ["O", "6k", 0.3435, 0, 0.2356]], "relaxed_in": "r²SCAN", "starting_structure": "a calculated one from the Alexandria database"}, "ground_state": {"method": "r²SCAN", "program": "our DFT code", "energy_above_hull_meV_per_atom": 45, "magnetic_order": "none"}, "notes_on_the_results": {"notes": ["The supercell has 72 atoms, and its images lie 10.0 Å apart. In that cell, at one mean-value k-point, away from Γ, VASP relaxed three starting distortions with PBEsol, in which none bound the electron, and then the likeliest of them with r²SCAN. In r²SCAN, at that k-point, the undistorted cell's lowest empty orbital is 75% on Ti, 16% on Sn and 9% on O, counting only what lies within spheres about the atoms, which would miss much of it if it is s-like.", "No self-trapped electron was found. Held on and around one Ti (one with 6 O neighbours), it costs 0.09 eV more than a free electron at the conduction-band bottom, and is on the verge of spreading out. So the trapping energy is given as 0, though that cost is within this method's error. A large polaron, wider than the cell, isn't ruled out."]}, "run_times": {"this_property": ["Our DFT code, r²SCAN single point (9 atoms, 5×5×5 k-mesh): 5 s on 4 vCPUs (Intel Xeon 6975P-C).", "Our DFT code, r²SCAN DFPT Γ-point phonons, permittivity and Born charges with their ground state (9 atoms, 150 k-points, further k-points of its own for the field's response): 42 s on 4 vCPUs (Intel Xeon 6975P-C).", "pydefect, finite-size charge corrections, 2 runs: 2 to 3 s each on 4 vCPUs (Intel Xeon)."]}}